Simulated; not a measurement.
{"formula": "Hf3Ti3NiSb2", "space_group": "P-62m", "property": "electric field gradients and quadrupole couplings", "method": {"name": "r²SCAN", "program": "our DFT code", "known_error": "In our tests on 74 crystals, none a known magnet or with a U, 83 quadrupole couplings lay typically 10% from the measured ones, but small ones can be far off, and in four salts with nearly degenerate d orbitals Fe's Mössbauer splittings were mostly 1.6 to 3 times too large."}, "notes": ["The gradients are for atoms at rest. Vzz is the tensor's principal value of largest size. A coupling is the size of eQVzz/h, for the isotope's tabulated quadrupole moment Q (Stone, IAEA, INDC(NDS)-0833, 2021).", "Spin–orbit coupling is left out, which can move the gradients at and beside Hf and Sb. In our tests it moved some heavy elements' by next to nothing, and Bi's in Bi₂Se₃ by over half.", "The gradient at Ni is less sure than the known error says. In our repeats of gradients over 0.3 × 10²¹ V/m² that passed our other checks, our DFT code's and VASP's sizes differed by over a quarter at 17 of 48 sites of Ni and 12 of 44 of Ir, against 4% of all others.", "The remaining notes are on the crystal's structure and ground state.", "A non-collinear magnetic order, of which none was calculated, may be lower."], "caution": "Some of these results are doubtful; see the notes after them.", "structure": {"cell": {"a": 7.549, "c": 3.504}, "sites": [["Hf", "3f", 0.2438, 0, 0], ["Ti", "3g", 0.6004, 0, 0.5], ["Ni", "1b", 0, 0, 0.5], ["Sb", "2c", "1/3", "2/3", 0]], "relaxed_in": "r²SCAN", "starting_structure": "a calculated one from the Open Quantum Materials Database"}, "values": {"sites": {"Hf": {"Vzz_1e21_V_per_m2": 10.2, "asymmetry": 0.58, "isotope": "177Hf", "quadrupole_coupling_size_MHz": 828, "highest_NQR_line_MHz": 171}, "Ti": {"Vzz_1e21_V_per_m2": 3.49, "asymmetry": 0.82, "isotope": "49Ti", "quadrupole_coupling_size_MHz": 20.9, "highest_NQR_line_MHz": 4.15}, "Ni": {"Vzz_1e21_V_per_m2": 6.01, "asymmetry": 0.03, "isotope": "61Ni", "quadrupole_coupling_size_MHz": 23.5, "highest_NQR_line_MHz": 11.8}, "Sb": {"Vzz_1e21_V_per_m2": 5.99, "asymmetry": 0.18, "Vzz_axis": "along c", "isotope": "121Sb", "quadrupole_coupling_size_MHz": 78.6, "highest_NQR_line_MHz": 23.4}}}, "ground_state": {"method": "r²SCAN", "program": "our DFT code", "energy_above_hull_meV_per_atom": 35, "magnetic_order": "antiferromagnetic"}, "notes_on_the_results": {"notes": ["By Löwdin's projections, Sb's p orbital along the axis of Vzz holds 1.22 electrons, and the two across it 1.30 each on average. These counts move charge from anions to cations, so they compare only between sites with like neighbours, and to about 0.03 electron. In our tests an imbalance of under 0.2 electron followed the gradient poorly.", "At Hf, Ti and Ni, a coarser mesh of k-points may change the gradient by up to a quarter, or by 0.04 × 10²¹ V/m² where it is small.", "The gradients are those of the magnetic state, whose order, uneven filling of the orbitals or slight distortion can give a site a gradient or an asymmetry that the structure's symmetry forbids. Where it makes a site's atoms differ, the largest is given. Vzz runs from +8.5 to +10.2 at Hf and from −3.47 to +3.49 at Ti. An NQR line leaves out the hyperfine field of that order, which would split it.", "Where the asymmetry is near 1, Vzz's sign and axis say little.", "The remaining notes are on the crystal's structure and ground state.", "Only some starts reach its moments, and DFT often gives such a metal moments that the real one lacks, so this one's may not be real.", "In its magnetic order, a distortion strains the crystal by up to 0.4% and shifts atoms by up to 0.01 Å, which is averaged out in the structure that is given."]}, "run_times": {"this_property": ["Our DFT code, r²SCAN single point with electric field gradients, 2 runs (18 atoms, spin-polarised): 3.8 min (245 k-points) and 7.7 min (600 k-points) on 16 vCPUs (Intel Xeon).", "Our DFT code, r²SCAN single point (18 atoms, 512 k-points, spin-polarised): 3.4 min on 16 vCPUs (AMD EPYC).", "Together these used 4.0 vCPU-hours."]}}